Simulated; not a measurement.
{"formula": "KCo(SO4)2", "space_group": "P-1", "property": "altermagnetism and spin splitting", "method": {"name": "r²SCAN+U (U = 2.3 eV on Co)", "program": "dft", "known_error": "Its classing of a given order agreed with a second analysis for all 137 antiferromagnets in our tests, so it is as sure as the calculated order and structure."}, "notes": ["These values belong to the calculated collinear order, which may well not be the real one, and another order would have others.", "The remaining notes are on the crystal's structure and ground state.", "In our tests on oxides, the gap in r²SCAN with a U missed measured ones by 0.5 eV on average, and was about as often too wide as too narrow.", "r²SCAN+U can choose the wrong magnetic order, or give one to a crystal that really has none.", "With a U, an order of the d orbitals can distort a crystal far more than it really does."], "structure": {"cell": {"a": 4.757, "b": 4.781, "c": 8.019, "alpha": 89.24, "beta": 88.94, "gamma": 60.63}, "sites": [["K", "1a", 0, 0, 0], ["Co", "1b", 0, 0, 0.5], ["S", "2i", 0.3308, 0.3392, 0.2885], ["O", "2i", 0.0559, 0.6457, 0.3484], ["O", "2i", 0.29, 0.0658, 0.3551], ["O", "2i", 0.3328, 0.3312, 0.1076], ["O", "2i", 0.3616, 0.6977, 0.6503]], "relaxed_in": "r²SCAN+U (U = 2.3 eV on Co)", "starting_structure": "a calculated one from the Alexandria database"}, "values": {"is_altermagnet": false, "largest_spin_moment_within_a_sphere_μB": 3.05}, "ground_state": {"method": "r²SCAN+U", "program": "dft", "energy_above_hull_meV_per_atom": 8, "magnetic_order": "antiferromagnetic", "kind_of_order_is_decided_in_this_method": false}, "notes_on_the_results": {"notes": ["In the calculated order, spins are opposed in all of the Co–Co pairs at 4.76 Å and in all at 4.78 Å. The real crystal's pattern can be another.", "It isn't an altermagnet, since a translation takes one spin's atoms to the other's, which makes the two spins' bands the same at every k-point. None of the orders that were searched is one.", "The remaining notes are on the crystal's structure and ground state.", "The crystal's relaxation began in space group P-3 with 12 atoms in the primitive cell, and didn't keep that symmetry."]}}